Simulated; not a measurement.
{"formula": "Ta6Cr5Fe", "space_group": "Immm", "property": "Bader charges", "method": {"name": "r²SCAN, with Bader's analysis of the density", "program": "our DFT code", "known_error": "In our tests on over 100 crystals, our DFT code's and VASP's mean charges of an element differed by 0.01 e in the median, and by about 0.3 e at most, in perchlorates, where our DFT code's match a calculation with all the electrons."}, "notes": ["A Bader charge is not an oxidation state: in a salt it's usually smaller, and in an alloy it also counts how the atoms share the space.", "Our own script averages the atoms' charges, and gives any maximum of the density on a bond between two like atoms of a non-metal or metalloid to those atoms.", "Electrons between the atoms, as in an electride, count as an atom's unless the density has a maximum there.", "The values leave out spin–orbit coupling.", "The remaining notes are on the crystal's structure and ground state.", "r²SCAN puts the magnetic metals Cr, Fe and Co too low in energy beside many of their compounds, so one that has been made can seem unstable, most of all where that element is among its competing phases.", "r²SCAN can give a metal moments that are too large, or that the real one lacks, and can choose the wrong order."], "structure": {"cell": {"a": 4.373, "b": 6.173, "c": 13.038}, "sites": [["Ta", "4g", 0, 0.2512, 0], ["Ta", "8l", 0, 0.2496, 0.3336], ["Cr", "2b", 0, 0.5, 0.5], ["Cr", "4i", 0, 0, 0.1657], ["Cr", "4j", 0.5, 0, 0.3328], ["Fe", "2c", 0.5, 0.5, 0]], "relaxed_in": "r²SCAN", "starting_structure": "a guess, made by putting other elements into a known structure and scaling its cell"}, "values": {"mean_charges_e": {"Ta": 0.42, "Cr": -0.29, "Fe": -1.03}, "mean_basin_volumes_Å3": {"Ta": 15.8, "Cr": 13.2, "Fe": 14.9}}, "ground_state": {"method": "r²SCAN", "program": "our DFT code", "energy_above_hull_meV_per_atom": 72, "magnetic_order": "ferrimagnetic"}, "run_times": {"this_property": ["Our DFT code, r²SCAN single point with Bader charges (12 atoms, 480 k-points, spin-polarised): 85 s on 16 vCPUs (AMD EPYC)."]}}